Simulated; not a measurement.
{"formula": "BaMg2InGa", "space_group": "I4mm", "property": "surface energy and work function", "of": {"face": "(1 0 3)", "terminations": ["Mg, with Ga at 0.38 Å beneath it as cut", "Mg, with In at 0.18 Å beneath it as cut"]}, "method": {"name": "r²SCAN on a slab", "program": "dft", "known_error": "In our r²SCAN tests, work functions were 0.2 eV too low on average and up to 0.7 (37 faces of 16 crystals), and five elements' mean surface energies within 21% of measurement; compounds' are untested."}, "notes": ["The surface stress is rough: in our test on one face of a metal, it went from 0.8 to 1.9 N/m with the mesh and the thickness.", "The cut breaks 13.3 Ba–Mg (3.76 to 3.96 Å), 4.4 Ba–Ga (3.66 Å), 4.4 Ba–In (3.66 Å), 4.4 Mg–Mg (3.39 Å), 2.2 In–Ga (2.74 Å), 2.2 Mg–Ga (2.84 Å) and 2.2 Mg–In (2.99 Å) bonds per nm², for the two new faces together.", "The slab's two sides differ, so its energy and stress are their means, and any pair of numbers is in the order of the terminations.", "The slab is bare and stoichiometric. A learned potential (PET-OMat) chose its cut and starting positions, from which r²SCAN relaxed it, with its middle held. A reconstruction may have been missed, and no other thickness was tried."], "values": {"mean_surface_energy_J_per_m2": 0.7, "work_function_eV": [3.19, 3.34], "mean_tensile_surface_stress_averaged_over_directions_N_per_m": 0.0, "outer_atoms_move_out_from_slab_middle_A": [{"Mg": -0.28}, {"Mg": -0.24}]}, "structure": {"cell": {"a": 4.798, "c": 12.089}, "sites": [["Ba", "2a", 0, 0, 0], ["Mg", "4b", 0, 0.5, 0.2392], ["In", "2a", 0, 0, 0.387], ["Ga", "2a", 0, 0, 0.6139]], "relaxed_in": "r²SCAN", "starting_structure": "a calculated one from the Open Quantum Materials Database", "slab": {"atoms": 25, "thickness_A": 15.4, "surface_cell": {"a": 4.8, "b": 9.7, "gamma": 104.3}}}, "ground_state": {"method": "r²SCAN", "program": "dft", "energy_above_hull_meV_per_atom": 3, "magnetic_order": "none"}, "run_times": {"this_property": ["The learned potential PET-OMat, first guess at the structure, which DFT may not use (5 atoms): 11 s on 4 vCPUs (AMD EPYC).", "The learned potential PET-OMat, screening and relaxations of candidate slabs, 3 runs (at most 112 atoms): from 36 s (1 face) to 3.5 min (12 faces) on 16 vCPUs (AMD EPYC), summing to 5.0 min.", "r²SCAN relaxation in a fixed cell, 5 runs (cell with vacuum): from 16 s (15 atoms, 64 k-points, 4 steps) to 82 s (25 atoms, 32 k-points, 4 steps) on 16 vCPUs, summing to 4.7 min.", "r²SCAN single point, 7 runs: from 16 s (15 atoms, 144 k-points, cell with vacuum) to 87 s (40 atoms, 48 k-points, cell with vacuum) on 16 vCPUs (AMD EPYC), summing to 5.5 min.", "r²SCAN single point, 3 runs (5 atoms): from 1.7 min to 3.0 min (both of those: 1,584 k-points) on 4 vCPUs (Intel Xeon), summing to 7.1 min.", "Together these used 4.5 vCPU-hours.", "These runs were for 5 cuts of its faces together."]}}